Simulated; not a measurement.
{"formula": "NaLiHfF6", "space_group": "P-31c", "property": "relaxed structure and formation energy", "method": {"name": "r²SCAN", "program": "dft", "known_error": "On oxides and halides in our tests, it missed measured formation enthalpies by 0.07 eV per atom and volumes by 1% on average. Its competing phases and elements may have used any of our builds. Put on one zero, their energies agreed within 0.13 meV per atom in nine of ten, but about one magnetic run in fifty ended in another state."}, "notes": ["A learned potential took the relaxation's first steps, and DFT finished it. No distortion of lower symmetry was looked for, except any that an order of spins or orbitals brings, so the crystal may be unstable against one.", "The values with spin–orbit coupling rest on a further run, with no atom moved. All the others leave it out.", "The hull is built from a list of measured and predicted phases of these elements, in the same method. Most of those were relaxed by a learned potential and then loosely by DFT, which in a few left the potential's cell as it was.", "In our tests the cohesive energies of 22 transition metals missed by 0.4 eV per atom on average, and a compound carries its elements' errors in proportion.", "The formation energy is relative to bcc Na, bcc Li, hcp Hf and F₂ molecules.", "Our list of phases has no other structure of this formula, so none was compared.", "The gap of a halide in r²SCAN is typically 25 to 35% too narrow, by our tests."], "structure": {"cell": {"a": 5.277, "c": 9.736}, "sites": [["Na", "2b", 0, 0, 0], ["Li", "2c", "1/3", "2/3", 0.25], ["Hf", "2d", "2/3", "1/3", 0.25], ["F", "12i", 0.0035, 0.3597, 0.6383]], "relaxed_in": "r²SCAN", "before_relaxation": {"source": "a calculated one from the Alexandria database", "space_group": "P-31c", "cell": {"a": 5.377, "c": 9.902}, "sites": [["Na", "2b", 0, 0, 0], ["Li", "2c", "1/3", "2/3", 0.25], ["Hf", "2d", "2/3", "1/3", 0.25], ["F", "12i", 0.0092, 0.364, 0.6394]]}}, "values": {"formation_energy_eV_per_atom": -3.652, "energy_above_hull_meV_per_atom": 35, "cohesive_energy_eV_per_atom": 5.24, "band_gap_eV": 8.45, "gap_is_direct": false, "least_direct_gap_eV": 8.49, "density_g_per_cm3": 4.56, "volume_Å3_per_atom": 13.04, "magnetic_order": "none", "formation_energy_with_spin_orbit_eV_per_atom": -3.651, "band_gap_with_spin_orbit_eV": 8.42, "least_direct_gap_with_spin_orbit_eV": 8.45, "dimensions_of_bonding": 3, "is_polar": false, "nearest_neighbours_Å": {"Hf–F": 2.0, "Li–F": 2.03, "Na–F": 2.32}, "neighbours": {"Na": "6 F at 2.32 Å [NaF₆ octahedron]", "Li": "6 F at 2.03 Å [LiF₆ octahedron, angles 81 to 94°]", "Hf": "6 F at 2.00 Å [HfF₆ octahedron, angles 82 to 93°]", "F": "1 Hf at 2.00 Å, 1 Li at 2.03 Å and 1 Na at 2.32 Å"}, "shortest_distances_of_other_pairs_Å": {"Li–Hf": 3.05, "Na–Li": 3.9, "Na–Hf": 3.9}, "lowest_mixture_of_other_formulas": [{"formula": "Li2HfF6", "space_group": "P-31m", "share_of_atoms": 0.5, "formation_energy_eV_per_atom": -3.712}, {"formula": "Na5Hf2F13", "space_group": "C2/m", "share_of_atoms": 0.347, "formation_energy_eV_per_atom": -3.606, "structure_is_from": "the Materials Project"}, {"formula": "Na7Hf6F31", "space_group": "R3", "share_of_atoms": 0.153, "formation_energy_eV_per_atom": -3.794, "structure_is_by_analogy": true}], "energy_above_that_mixture_meV_per_atom": 35}, "notes_on_the_results": {"notes": ["Through its 6 F, Na shares corners with 6 Li and 6 Hf. Through its 6 F, Li shares edges with 3 Hf, and corners with 6 Na. Through its 6 F, Hf shares edges with 3 Li, and corners with 6 Na.", "No moments survive from a start with parallel spins.", "The band gap is indirect, from a point near k = (0.25, 0, 0) to Γ. The least direct gap lies at Γ. Here k is in the reciprocal axes of the conventional cell."]}, "run_times": {"relaxation_and_ground_state": ["The learned potential PET-MAD, first guess at the structure, which DFT may not use (18 atoms): 14 s on 4 vCPUs (Intel Xeon).", "r²SCAN single point, 3 runs (18 atoms): from 9 s (32 k-points) to 17 s (196 k-points) on 4 vCPUs (AMD EPYC), summing to 40 s.", "r²SCAN relaxation (18 atoms, 48 k-points, 4 steps): 19 s on 4 vCPUs (AMD EPYC).", "r²SCAN single point with band energies (18 atoms, 48 k-points, bands at 52 k-points): 8 s on 16 vCPUs (AMD EPYC).", "r²SCAN single point with band energies (18 atoms, 48 k-points, bands at 15 k-points): 11 s on 4 vCPUs (AMD EPYC).", "r²SCAN+SOC single point with band energies (18 atoms, 32 k-points, bands at 10 k-points): 5 s on 16 vCPUs (AMD EPYC).", "Together these used 9.1 vCPU-minutes."]}}